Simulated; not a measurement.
{"formula": "AuInS", "space_group": "P2_1/c", "property": "point defect", "of": {"defect": "Au vacancy"}, "method": {"name": "r²SCAN supercell at one k-point, searched from several starting structures in PBEsol, corrected for its size, and set against HSE06's band edges", "program": "VASP 6.6.1, with our DFT code for the band edges and the permittivity, and pydefect 0.10.1 for the correction"}, "notes": ["Charges from +1 to −1 were calculated, in a supercell of 48 atoms whose images lie 9.9 Å apart. There, at one mean-value k-point, away from Γ, VASP relaxed nine defect structures with PBEsol, and then, with r²SCAN, the best at each charge that the defect held. A relaxation stops, often at its first step in the second functional, once it is predicted to gain under 4 meV more in the first or 8 meV in the second, and that gain is counted. One that runs out of steps may have up to 50 meV left. The size correction (after Kumagai and Oba) uses a static permittivity of 12 to 25 by axis.", "The remaining notes are on the crystal's structure and ground state.", "The gap in r²SCAN is typically 20 to 30% too narrow, by our tests."], "caution": "Some of these results are doubtful; see the notes after them.", "structure": {"cell": {"a": 6.608, "b": 6.419, "c": 7.206, "beta": 114.58}, "sites": [["Au", "4e", 0.2342, 0.2417, 0.2561], ["In", "4e", 0.3674, 0.6139, 0.1963], ["S", "4e", 0.1397, 0.6263, 0.8017]], "relaxed_in": "r²SCAN", "starting_structure": "a calculated one from the Alexandria database"}, "values": {"host_band_gap_eV": 1.39, "stable_charges": [1, -1], "transition_levels": [{"charges": "+1/-1", "above_valence_band_eV": 0.57, "below_conduction_band_eV": 0.81}], "formation_energy_with_fermi_level_at_valence_band_top_eV": {"+1": 0.85, "-1": 2.0}, "formation_energy_with_fermi_level_in_mid_gap_eV": 1.3, "growth_for_these_energies": {"favours_the_defect": "most", "chemical_potentials_from_elements_at_0_K_eV": {"Au": 0.0}, "in_equilibrium_with": ["the phases into which the crystal would decompose, in its place", "solid AuIn from our own calculations", "solid Au₁₀In₃ from the Materials Project"]}}, "ground_state": {"method": "r²SCAN", "program": "our DFT code", "energy_above_hull_meV_per_atom": 42, "magnetic_order": "none"}, "notes_on_the_results": {"notes": ["Aligned by the mean electrostatic potential, HSE06's valence-band top lies 0.21 eV below r²SCAN's, and its conduction-band bottom 0.05 eV above r²SCAN's, whose gap is 1.13 eV with the supercell's settings. These values leave out spin–orbit coupling, which hardly changes the ground state's gap. Unless it is said below, a deep level stays put while those edges move, so its depth changes by that edge's shift.", "The level (+1/−1) takes more than one electron at once (negative U), and there the charge 0 lies 0.56 eV higher by a hydrogen-like estimate.", "At a charge of −1, its 2 nearest S (at first 2.49 Å away) move about 0.1 Å inwards, and its 2 nearest In (at first 2.64 Å away) move about 0.25 Å inwards. At a charge of +1, its 2 nearest S (at first 2.49 Å away) move about 0.15 Å inwards, and its 2 nearest In (at first 2.64 Å away) move about 0.45 Å outwards.", "These energies put the crystal 42 meV per atom above its competing phases of other formulas, so it is taken as level with them, which narrows the chemical potentials' range or fixes them."], "on_the_method": {"known_error": "This sort of defect wasn't checked systematically, but donors' levels deeper than 0.1 eV were 0.4 eV from measured ones on average, and anion vacancies' 0.6 eV; formation energies were 0.5 eV off for Schottky and Frenkel pairs, nearly all in halides, and a like calculation of neutral oxygen vacancies was 0.8 eV off."}}, "run_times": {"this_property": ["Our DFT code, r²SCAN single point (12 atoms, 36 k-points): 12 s on 4 vCPUs (Intel Xeon).", "Our DFT code, HSE06 single point with band energies (12 atoms, 64 k-points, bands at 7 k-points): 3.3 min on 16 vCPUs (AMD EPYC).", "Our DFT code, r²SCAN single point with band energies (12 atoms, 80 k-points, bands at 4 k-points): 20 s on 4 vCPUs (Intel Xeon).", "Our DFT code, r²SCAN DFPT Γ-point phonons, permittivity and Born charges with their ground state (12 atoms, 90 k-points, 7×7×7 k-mesh for the density and further k-points of its own for the field's response): 2.1 min on 16 vCPUs (AMD EPYC).", "pydefect, finite-size charge corrections, 8 runs: 2 to 5 s each on 4 vCPUs, summing to 25 s.", "Its runs, timed or not, include those on the perfect crystal, and any on an element, but not those behind its hull of competing phases."]}}